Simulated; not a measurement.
{"formula": "Pb2CdPtO6", "space_group": "Cmmm", "property": "band gap", "method": {"name": "HSE06, without phonons or spin–orbit coupling", "program": "dft", "known_error": "In our tests HSE06 left no gap in two magnets that are measured to have one of about 1 eV or more."}, "notes": ["The calculation keeps the crystal's symmetry, so it could miss a gap that needs orbitals or charges to order, or atoms to pair.", "The remaining notes are on the crystal's structure and ground state.", "Without a U, r²SCAN can turn an insulating oxide or halide with moments into a metal.", "r²SCAN can give a metal moments that are too large, or that the real one lacks, and can choose the wrong order."], "caution": "The crystal's structure or ground state is in some doubt; see the notes after the results.", "structure": {"cell": {"a": 7.663, "b": 10.596, "c": 3.439}, "sites": [["Pb", "4e", 0.25, 0.25, 0], ["Cd", "2c", 0.5, 0, 0.5], ["Pt", "2d", 0, 0, 0.5], ["O", "4i", 0, 0.3519, 0], ["O", "8q", 0.1931, 0.1244, 0.5]], "relaxed_in": "r²SCAN", "starting_structure": "a calculated one, made by putting other elements into a structure from the Materials Project or the Crystallography Open Database and relaxing it with the learned potential PET-OMat"}, "values": {"band_gap_eV": 0.0}, "ground_state": {"method": "r²SCAN", "program": "dft", "energy_above_hull_meV_per_atom": 62, "band_gap_eV": 0.0, "band_gap_with_spin_orbit_eV": 0.0, "magnetic_order": "ferromagnetic", "kind_of_order_is_decided_in_this_method": false}, "notes_on_the_results": {"notes": ["Neither spin has a gap at the Fermi level in HSE06.", "The remaining notes are on the crystal's structure and ground state.", "The magnetic order is undecided, since the lowest states are too close to rank with confidence.", "Spin–orbit coupling takes the ground state's density of states at the Fermi level from 0.12 to 0.14 per eV per atom."]}, "run_times": {"this_property": ["HSE06 single point with band energies (10 atoms, 128 k-points, bands at 7 k-points, spin-polarised): 30 s on 16 vCPUs (AMD EPYC).", "PBEsol+U single point (10 atoms, 24 k-points, spin-polarised): 9 s on 4 vCPUs (Intel Xeon).", "HSE06 single point (10 atoms, 128 k-points, spin-polarised): 30 s on 16 vCPUs (AMD EPYC).", "Together these used 17 vCPU-minutes."]}}